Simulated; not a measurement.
{"conductor": "Ta (bcc)", "boundary": "Σ79 (11 1 6)[11-2] symmetric tilt boundary", "disorientation_deg": 34.0, "series": ["The resistance of grain boundaries in Ta (bcc): symmetric tilt about [11-2]", "The resistance of the Σ79 (11 1 6)[11-2] symmetric tilt boundary in cubic conductors"], "method": "Landauer transmission at zero bias between two semi-infinite perfect crystals, from plane-wave PAW DFT in our DFT code, in r²SCAN, PBEsol, LAK (the meta-GGA of Lebeda, Aschebrock and Kümmel) and PBEsol+SOC (with spin–orbit coupling), all on one structure. The junction's potential comes from a slab of 183 atoms, with about 15 Å or more of each crystal, k-points that span 38 Å or more, a Gaussian smearing of 0.1 eV and no search for lower electronic states. Each crystal's potential comes from a bulk run of its own. The plane waves fade out smoothly around 330 eV in r²SCAN, 300 eV in PBEsol, 570 eV in LAK and 300 eV in PBEsol+SOC. The conductance per area, G, is averaged over the electrons' energies at 300 K, with the atoms at rest, and is summed over 184 inequivalent k-points in r²SCAN, which the program refined. With G₁ and G₂ the perfect crystals' ballistic conductances, the specific resistance is 1/G − (1/G₁ + 1/G₂)/2, a formula that takes the arriving electrons' directions to be randomised. 1 fΩ m² is 10⁻¹⁵ Ω m². In r²SCAN, PBEsol, LAK and PBEsol+SOC we left out the program's second self-consistent run, at 300 K and on refined k-points.", "structure_found_by": "The clean boundary is flat, ordered and at 0 K. 1,054 trials on interatomic potentials, ranked by the learned potential PET-MAD, proposed its forms. r²SCAN relaxed the best in a periodic bicrystal, whose boundaries are about 13 Å apart, and this is the lowest that ended soundly, or the simplest that ties with it. It was then set between two perfect crystals at r²SCAN's lattice, which were held at the offset of that bicrystal's grains, and r²SCAN relaxed the 18 Å between them again, in a slab with about 7 Å or more of each.", "tests": "On 15 ordered grain boundaries in 11 conductors, 25 Å of each crystal in the slab changed the resistance by at most 0.5%. Relaxing a region about 10 Å thicker around each of those boundaries changed its resistance by at most 2%. As a second code, SIESTA with TBtrans repeated 200 of our smaller ordered boundaries in PBEsol, on the same structures and by the same formula. Of those, 95 had a guest, and 183 were drawn at random. It gave no result on 2 more. Our DFT code's whole resistance differed from SIESTA's by a median 1.3%, and by at most 20%.", "lab_check": "This method missed its lab check. As a share of what measured polycrystals show for each boundary crossed, which is itself uncertain by up to twofold, the median resistance of clean coincidence boundaries was about 90% in Al, 20% in Cu and 20% in Ni. Against less certain measurements it was about 50% in Au and 80% in Mo. Aluminium's coherent twin resisted 9 times as much as in its one measurement, in each of two programs. Earlier studies by this method missed too, as real boundaries in bulk metals resisted more than the calculated ones.", "results": {"r²SCAN": {"specific_resistance_fOhm_m2": 0.821, "conductance_per_fOhm_m2": 0.7159, "perfect_crystal's_ballistic_conductance_per_fOhm_m2": 1.74, "percent_of_channels_reflected": 58.8, "program's_estimate_of_the_k_sum's_error_in_the_conductance_percent": 0.8}, "PBEsol": {"specific_resistance_fOhm_m2": 0.767, "conductance_per_fOhm_m2": 0.7533, "perfect_crystal's_ballistic_conductance_per_fOhm_m2": 1.78, "percent_of_channels_reflected": 57.8, "program's_estimate_of_the_k_sum's_error_in_the_conductance_percent": 0.7}, "LAK": {"specific_resistance_fOhm_m2": 0.892, "conductance_per_fOhm_m2": 0.6681, "perfect_crystal's_ballistic_conductance_per_fOhm_m2": 1.65, "percent_of_channels_reflected": 59.6, "program's_estimate_of_the_k_sum's_error_in_the_conductance_percent": 0.7}, "PBEsol+SOC": {"specific_resistance_fOhm_m2": 0.779, "conductance_per_fOhm_m2": 0.7448, "perfect_crystal's_ballistic_conductance_per_fOhm_m2": 1.78, "percent_of_channels_reflected": 58.1, "program's_estimate_of_the_k_sum's_error_in_the_conductance_percent": 0.8}}, "range_across_methods_as_percent_of_their_mean": 15.4, "resistivity_that_one_such_boundary_across_a_line_every_10_nm_would_add_uOhm_cm": {"r²SCAN": 8.21, "PBEsol": 7.67, "LAK": 8.92, "PBEsol+SOC": 7.79}, "copper_calculated_likewise": {"boundary": "Σ5 (210)[001] symmetric tilt boundary", "specific_resistance_fOhm_m2": {"r²SCAN": 0.142, "PBEsol": 0.14, "LAK": 0.146}, "this_boundary's_over_that": {"r²SCAN": 5.8, "PBEsol": 5.5, "LAK": 6.1}}, "the_boundary": {"about": "In r²SCAN, for the clean boundary in the periodic bicrystal. A bond joins atoms within 3.99 Å. An atom is disturbed if its neighbours lie, as a root mean square, over a tenth of the shortest bond from their places in either grain.", "lattice_constants_A": [3.305, 3.305, 3.305], "energy_J_m2": 1.592, "excess_volume_A3_per_A2": 0.23, "repeat's_area_A2": 68.6, "the_boundary's_plane_is": "no mirror or glide plane", "disturbed_atoms_per_nm2": 33.5, "net_bonds_missing_per_nm2": 1.5, "shortest_distances_A": {"bicrystal": {"Ta–Ta": 2.54}, "bulk": {"Ta–Ta": 2.86}}}, "its_electrons": {"method": "r²SCAN", "percent_reflected_at_0.15_eV_below_the_Fermi_level_at_it_and_0.15_eV_above": [60, 59, 58], "least_and_most_Bader_charge_e": {"between_the_crystals": {"Ta": [-0.26, 0.14]}, "in_the_lower_crystal": {"Ta": 0.0}}}, "structure": {"repeat_in_the_plane_A": [[8.0951, 0.0, 0.0], [1.3492, 8.4795, 0.0]], "lower_crystal": {"fills_the_heights_below_A": 3.418, "vectors_A": [[-8.0951, 0.0, 0.0], [-1.3492, -8.4795, 0.0], [1.3492, 3.0054, 0.2629]], "atoms_A": [["Ta", 1.638, 0.787, 6.441]]}, "atoms_between_A": [["Ta", 0.29, 1.647, 3.56], ["Ta", 1.628, 4.648, 3.814], ["Ta", 2.981, 7.661, 4.07], ["Ta", 2.982, 2.188, 4.344], ["Ta", 4.322, 5.192, 4.596], ["Ta", 5.688, 8.2, 4.847], ["Ta", 5.692, 2.717, 5.133], ["Ta", 7.038, 5.713, 5.391], ["Ta", 7.041, 0.253, 5.662], ["Ta", 8.382, 3.259, 5.966], ["Ta", 1.617, 6.265, 6.179], ["Ta", 1.623, 0.803, 6.431], ["Ta", 2.967, 3.797, 6.715], ["Ta", 4.325, 6.8, 6.94], ["Ta", 4.359, 1.33, 7.201], ["Ta", 5.7, 4.318, 7.483], ["Ta", 7.06, 7.308, 7.715], ["Ta", 7.052, 1.884, 8.072], ["Ta", 8.368, 4.873, 8.401], ["Ta", 1.626, 7.895, 8.581], ["Ta", 1.613, 2.404, 8.827], ["Ta", 2.964, 5.383, 9.018], ["Ta", 4.363, 8.398, 9.186], ["Ta", 4.425, 2.949, 9.584], ["Ta", 5.701, 5.829, 9.78], ["Ta", 5.738, 0.35, 9.979], ["Ta", 7.064, 3.53, 10.782], ["Ta", 8.425, 6.523, 10.918], ["Ta", 0.258, 1.07, 11.061], ["Ta", 1.711, 4.111, 11.139], ["Ta", 3.116, 7.034, 11.17], ["Ta", 2.981, 1.588, 11.413], ["Ta", 4.514, 4.138, 12.149], ["Ta", 5.797, 6.875, 12.243], ["Ta", 5.452, 1.25, 12.405], ["Ta", 2.372, 0.057, 13.436], ["Ta", 2.546, 5.718, 13.435], ["Ta", 1.228, 2.813, 13.458], ["Ta", 9.029, 8.232, 13.543], ["Ta", 7.832, 5.305, 13.703], ["Ta", 6.605, 2.578, 14.242], ["Ta", 6.469, 7.934, 14.666], ["Ta", 5.173, 5.017, 14.762], ["Ta", 3.813, 2.06, 14.896], ["Ta", 3.761, 7.285, 15.662], ["Ta", 2.408, 4.321, 15.697], ["Ta", 1.04, 1.337, 15.831], ["Ta", 9.111, 6.804, 16.061], ["Ta", 7.81, 3.827, 16.326], ["Ta", 6.477, 0.839, 16.652], ["Ta", 6.477, 6.289, 16.944], ["Ta", 5.138, 3.296, 17.134], ["Ta", 3.806, 0.345, 17.482], ["Ta", 3.767, 5.719, 17.803], ["Ta", 2.418, 2.755, 17.964], ["Ta", 2.407, 8.242, 18.239], ["Ta", 1.037, 5.221, 18.487], ["Ta", 7.798, 2.214, 18.729], ["Ta", 7.808, 7.698, 19.02], ["Ta", 6.457, 4.673, 19.291], ["Ta", 5.118, 1.685, 19.551], ["Ta", 5.116, 7.172, 19.841], ["Ta", 3.751, 4.143, 20.087], ["Ta", 2.415, 1.156, 20.336], ["Ta", 2.405, 6.624, 20.611], ["Ta", 1.05, 3.613, 20.865], ["Ta", 7.805, 0.607, 21.111], ["Ta", 7.806, 6.073, 21.389], ["Ta", 6.462, 3.074, 21.659]], "upper_crystal": {"fills_the_heights_above_A": 21.791, "vectors_A": [[8.0951, 0.0, 0.0], [1.3492, 8.4795, 0.0], [-1.3492, -3.0054, 0.2629]], "atoms_A": [["Ta", 7.807, 7.692, 19.031]]}}, "run_times": ["r²SCAN relaxation between two leads, in our DFT code (123 atoms): 21 s on one H100.", "r²SCAN transmission in our DFT code (183 atoms): 181 s on one H100.", "PBEsol transmission in our DFT code (183 atoms): 177 s on one H100.", "LAK transmission in our DFT code (183 atoms): 256 s on one H100.", "PBEsol+SOC transmission in our DFT code (183 atoms): 1,049 s on one H100."]}